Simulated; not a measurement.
{"material": "amorphous Zr₅₅Hf₄₅ oxide", "family": "amorphous high-κ oxides", "design": {"base": "Hf", "second": "Zr", "second_percent": 55, "third": null, "third_percent": 0, "fourth": null, "fourth_percent": 0, "nitrogen": 0}, "nominal_atomic_percent": {"Hf": 15.0, "O": 66.67, "Zr": 18.33}, "method": "One cell of this glass, which learned potentials quenched from the melt and DFT then relaxed. One cell's values scatter about the glass's. Springs kept the hot anions from pairing. So fast a quench leaves more disorder than a real glass has, and the composition may really crystallise or unmix. VASP then calculated the cells in r²SCAN+rVV10 at one k-point, without spin. A cell counts as relaxed if no force is over 0.15 eV/Å. A learned potential proposes how the ions follow a strain or a field, and directions in which it slides are pinned. That can leave one cell's modulus a fifth too high. The moduli are Voigt's averages, an upper bound. Neighbours are counted within 1.32 times the cation's usual distance to its three nearest anions, and their means are over the cations. The mean bond length averages each kind of bond's median. The formation energy is from the elements' crystals and molecules, whose runs had their own cutoff and k-meshes, with no correction. The electrons' responses are plain r²SCAN's. The spectrum is of independent electrons on a finer mesh, with the empty bands raised by HSE06's shift. Tauc's line is fitted where α is 30,000 to 200,000 per cm, and no gap is given where it ends well below the cells' lowest transitions. The index is at 633 nm, from ε∞ in a finite field, with that spectrum's dispersion.", "check_against_measurements": {"summary": "Against measurements on dense films and bulk glasses of oxides and oxynitrides, this method's mean error, and its root-mean-square error in a change, were: density 1% low and 5% (45 cases); Young's modulus 18% low and 21% (29 cases); index 1% high and 3% (34 cases); dielectric constant κ 3% low and 37% (76 cases); Tauc gap 13% low and 23% (31 cases, and 1 with no value). Over amorphous materials of all sorts, they were 1% high and 2% for 50 bond lengths, and 1% high and 13% for 53 coordination numbers. No formation energy or thermal conductivity was compared.", "properties": {"density": {"bar": "met", "least_change_taken_as_resolved": "12%"}, "Young's modulus": {"bar": "missed, with an error in a change of 21% (23% among films), against a bar of 11% and 64% for predicting no change", "least_change_taken_as_resolved": "26%"}, "refractive index": {"bar": "missed, with an error in a change of 4.1% among films, against a bar of 3.5% and 19% for predicting no change", "least_change_taken_as_resolved": "7%"}, "dielectric constant κ": {"bar": "missed, with an error in a change of 37% (45% among films), against a bar of 15% and 90% for predicting no change", "least_change_taken_as_resolved": "57%"}, "Tauc gap": {"bar": "missed, with an error in a change of 23%, against a bar of 9% and 39% for predicting no change", "least_change_taken_as_resolved": "26%"}, "mean bond length": {"bar": "missed, with an error in a change of 2.7% among films, against a bar of 2% and 22% for predicting no change", "least_change_taken_as_resolved": "4%"}, "mean coordination number": {"bar": "missed, with an error in a change of 13% (15% among films), against a bar of 10% and 69% for predicting no change", "least_change_taken_as_resolved": "17%"}}}, "known_limit": "In the comparison with measurements, five of nine films with much La or Zr had a calculated κ of 1.6 to 1.8 times the measured one, though two of LaLuO₃ had a third too little. So a rise in κ that comes from adding either may not be real.", "atoms_in_the_cell": {"Hf": 15, "O": 68, "Zr": 19}, "density_g_per_cm3": 7.421, "mean_coordination": 6.706, "mean_bond_length_angstrom": 2.126, "formation_energy_ev_per_atom": -3.688, "static_dielectric_constant": 23.049, "refractive_index": 2.176, "tauc_gap_ev": 5.031, "electronic_dielectric_constant": 4.579, "hse06_gap_between_levels_at_gamma_ev": 5.119, "failures": ["It gave no elastic constants. They came out unstable, which this method's noise can cause."], "structure_from_the_learned_potential": {"cubic_cell_side_angstrom": 10.748, "positions_angstrom": {"Hf": [[1.581, 7.285, 9.651], [4.653, 4.518, 0.115], [5.079, 2.866, 7.891], [9.639, 7.078, 7.707], [1.629, 3.749, 4.506], [7.225, 8.284, 9.66], [6.135, 8.732, 4.976], [6.66, 6.433, 2.431], [8.039, 10.714, 7.489], [2.682, 2.061, 9.929], [0.245, 1.004, 5.944], [3.034, 8.447, 6.279], [4.515, 7.63, 0.482], [6.999, 9.777, 2.08], [8.542, 3.283, 7.029]], "O": [[8.988, 3.824, 8.974], [0.467, 0.928, 0.889], [10.107, 10.482, 4.51], [5.79, 9.221, 0.356], [2.146, 7.61, 4.584], [4.216, 9.595, 5.135], [7.144, 3.39, 5.523], [5.432, 2.642, 10.069], [9.081, 8.898, 10.241], [4.89, 7.468, 6.276], [7.984, 5.123, 3.278], [0.394, 8.335, 8.377], [10.533, 2.724, 7.156], [8.158, 2.751, 0.306], [3.181, 9.681, 7.783], [2.102, 2.009, 5.971], [8.394, 1.727, 3.305], [5.374, 5.741, 3.886], [3.274, 4.972, 4.832], [7.033, 2.107, 8.038], [4.973, 1.977, 5.943], [7.997, 7.96, 1.829], [0.566, 6.706, 0.611], [4.019, 1.218, 8.541], [5.782, 4.852, 9.114], [3.555, 0.463, 0.275], [6.445, 6.749, 0.227], [0.445, 2.029, 4.121], [9.009, 0.828, 9.461], [10.255, 7.134, 3.092], [6.059, 2.883, 3.203], [1.118, 1.01, 9.189], [5.674, 8.248, 2.933], [4.989, 4.571, 6.768], [6.605, 10.377, 9.058], [8.925, 10.327, 1.681], [3.133, 8.757, 10.242], [6.28, 0.862, 1.254], [3.13, 8.152, 1.966], [8.674, 1.389, 6.085], [7.493, 7.256, 4.636], [8.174, 6.541, 9.035], [1.025, 3.466, 10.076], [3.547, 6.131, 10.041], [6.442, 4.451, 1.145], [1.675, 10.102, 5.526], [0.566, 9.516, 2.507], [5.306, 7.963, 8.899], [7.383, 10.048, 3.978], [3.517, 2.685, 3.79], [9.031, 5.325, 6.615], [10.513, 4.666, 3.974], [0.357, 5.856, 8.665], [4.492, 5.947, 1.654], [10.146, 3.121, 1.764], [8.189, 8.662, 7.75], [3.152, 3.641, 8.625], [0.825, 9.095, 0.003], [10.119, 7.607, 5.78], [5.231, 0.587, 3.692], [3.435, 3.102, 0.877], [10.122, 10.474, 7.323], [8.976, 5.303, 0.92], [1.962, 5.038, 2.671], [2.859, 0.389, 2.837], [6.569, 10.409, 6.211], [1.241, 4.756, 6.163], [2.713, 6.929, 7.744]], "Zr": [[4.433, 1.629, 2.141], [7.918, 3.39, 2.269], [4.585, 6.253, 7.928], [1.109, 4.122, 7.936], [10.224, 0.88, 2.74], [3.434, 0.761, 4.925], [0.404, 8.749, 4.437], [6.895, 1.326, 4.752], [0.027, 5.207, 1.99], [10.214, 2.355, 10.519], [10.606, 10.171, 9.271], [6.973, 1.389, 10.175], [7.758, 4.93, 10.165], [9.946, 8.394, 1.321], [3.359, 6.354, 3.385], [5.074, 3.945, 4.784], [4.411, 10.045, 9.196], [9.135, 6.075, 4.711], [2.275, 9.855, 1.312]]}}, "structure_relaxed_by_dft": {"cubic_cell_side_angstrom": 10.715, "positions_angstrom": {"Hf": [[1.746, 7.298, 9.656], [4.617, 4.546, 0.08], [5.128, 2.888, 8.034], [9.692, 7.194, 7.711], [1.671, 3.629, 4.713], [7.238, 8.283, 9.547], [6.003, 8.56, 4.83], [6.782, 6.421, 2.376], [7.932, 10.708, 7.419], [2.73, 2.102, 10.011], [0.223, 0.893, 5.85], [2.916, 8.221, 6.065], [4.57, 7.827, 0.581], [7.044, 9.8, 1.962], [8.478, 3.272, 7.059]], "O": [[9.209, 3.816, 8.999], [0.553, 0.946, 1.007], [9.946, 10.389, 4.477], [5.921, 9.399, 0.255], [1.923, 7.413, 4.469], [4.052, 9.093, 4.636], [7.511, 4.229, 5.578], [5.467, 2.563, 10.163], [9.143, 8.753, 10.152], [4.874, 7.335, 6.202], [8.256, 4.988, 3.01], [0.582, 8.429, 8.2], [10.387, 2.61, 6.949], [8.071, 2.875, 0.213], [3.571, 9.905, 7.026], [2.078, 1.711, 5.93], [8.35, 1.746, 3.477], [5.349, 5.679, 3.713], [3.238, 5.065, 4.828], [7.079, 2.225, 8.171], [5.258, 2.077, 6.027], [8.128, 8.112, 1.859], [0.872, 6.506, 0.734], [3.978, 1.246, 8.577], [5.908, 4.866, 9.135], [3.456, 0.623, 0.573], [6.493, 6.864, 0.226], [0.387, 1.994, 4.075], [9.0, 0.823, 9.411], [10.192, 6.942, 3.081], [6.027, 2.87, 3.437], [1.235, 0.828, 9.275], [5.671, 8.193, 2.631], [4.931, 4.543, 6.84], [6.554, 10.437, 8.924], [8.582, 0.241, 1.283], [3.262, 8.947, 10.038], [6.173, 1.102, 1.527], [3.044, 8.256, 1.876], [8.321, 1.448, 6.053], [7.398, 7.095, 4.406], [8.095, 6.512, 8.837], [0.988, 3.319, 9.908], [3.656, 6.335, 9.972], [6.465, 4.558, 1.166], [1.534, 9.816, 5.464], [0.265, 9.4, 2.392], [5.397, 8.017, 8.701], [7.253, 9.99, 3.899], [3.471, 2.702, 3.978], [9.546, 5.22, 6.867], [10.561, 4.618, 4.273], [0.34, 6.069, 8.852], [4.382, 6.008, 1.537], [9.956, 3.126, 1.748], [8.213, 8.704, 7.718], [3.489, 3.781, 9.078], [0.869, 8.929, 10.684], [9.85, 7.494, 5.72], [5.023, 0.506, 3.814], [3.453, 3.181, 1.014], [10.001, 10.512, 7.269], [9.121, 5.831, 0.722], [1.87, 4.844, 2.733], [2.643, 0.352, 3.035], [6.424, 10.161, 6.166], [1.685, 4.327, 6.572], [2.733, 7.013, 7.72]], "Zr": [[4.221, 1.664, 2.299], [7.707, 3.185, 2.261], [4.594, 6.238, 7.933], [0.508, 4.221, 8.057], [10.087, 0.821, 2.756], [3.392, 0.427, 5.053], [0.182, 8.552, 4.319], [6.751, 1.167, 4.685], [10.641, 5.083, 2.192], [10.113, 2.248, 10.54], [10.601, 10.101, 9.188], [6.965, 1.268, 10.346], [7.816, 5.0, 10.161], [10.05, 7.897, 1.12], [3.232, 6.264, 3.223], [5.01, 4.033, 4.866], [4.458, 9.974, 8.749], [8.907, 5.712, 4.887], [2.107, 9.988, 1.34]]}}, "run_times": ["melt and quench on the learned potential PET-MAD-S 1.6 (with VASP's single points, to correct its pressure), 4 runs (99 atoms): 7,047 to 10,570 s each on 4 vCPUs (AMD EPYC).", "r²SCAN+rVV10 relaxation in VASP, 6 runs (99 to 102 atoms): 249 to 1,304 s each on 16 vCPUs (AMD EPYC, Intel Xeon).", "r²SCAN response to a field in VASP, 4 runs (99 to 102 atoms): 1,124 to 2,703 s each on 16 vCPUs (AMD EPYC, Intel Xeon).", "r²SCAN+rVV10 force constants in VASP, 4 runs (99 to 102 atoms): 477 to 981 s each on 16 vCPUs (AMD EPYC, Intel Xeon).", "r²SCAN+rVV10 elastic constants in VASP, 5 runs (99 to 102 atoms): 745 to 1,423 s each on 16 vCPUs (AMD EPYC, Intel Xeon).", "HSE06 levels in VASP, 4 runs (99 to 102 atoms): 217 to 410 s each on 16 vCPUs (AMD EPYC).", "r²SCAN optical spectrum in VASP, 4 runs (99 to 102 atoms): 616 to 945 s each on 16 vCPUs (AMD EPYC).", "melt and quench on the learned potential PET-MAD-S 1.6, 2 runs (102 atoms): 5,128 to 8,525 s each on 4 vCPUs (AMD EPYC, Intel Xeon).", "r²SCAN+rVV10 elastic constants in VASP, with no result: 856 s on 16 vCPUs (AMD EPYC)."]}